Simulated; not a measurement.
{"material": "monolayer α-In₂Se₃ (tetrahedral In down) on CoSi₂(111)", "family": "contacts to monolayer semiconductors", "design": {"channel": "tetra-down-In2Se3", "contact": "CoSi2", "face": null}, "system": "monolayer α-In₂Se₃ (tetrahedral In down) on CoSi₂(111)", "channel": "α-In₂Se₃ (tetrahedral In down)", "contact": "CoSi₂", "contact_structure": "fluorite", "contact_face": "(111)", "method": "One unstrained sheet on a slab of the contact, relaxed in r²SCAN+rVV10 by our DFT code, with 0.1 eV of Gaussian smearing, from a structure that the learned potential PET-MAD had chosen and relaxed. The free sheet's HSE06 band edges, with spin–orbit shifts from r²SCAN in VASP, are placed by the electrostatic potential at the sheet's innermost atoms. The values are the cells' weighted mean.", "check_against_measurements": {"summary": "Against published spectra of 18 monolayers on clean conductors (such as those of Bruix et al.), hole barriers were 0.20 eV off (root mean square, and 0.64 at worst), and the change from one channel to another 0.13 eV off, while three monolayer transistors' electron barriers (Xing et al. and Liu et al.) were 0.16 to 0.63 eV under the calculated ones. The change from one contact to another is much less sure: in those spectra it was 0.23 eV off, no better than predicting no change (0.20), and in devices, mostly of thicker flakes that were calculated as one sheet, it was 0.34 eV off against 0.42, a gain that rests on one laboratory's series, with only 5 of 14 large calculated changes measured at half their size or more. One more measured contact gave no result, as its relaxation didn't settle. A later comparison, with one spectrum each of MoSSe, WSSe, PtTe₂, phosphorene, arsenene and PbI₂ (such as that of Sakano et al.), was worse: their hole barriers were 0.38 eV off (0.73 for phosphorene), and a change of channel 0.41 eV, against 0.73 for predicting none. Beyond those, only the dichalcogenides of Mo and W, PtSe₂, InSe and GaSe were compared. The other properties, the metallic compounds and most of the other contacts weren't.", "properties": {"electron barrier": {"bar": "missed, with an error of 0.23 eV in a change of contact in spectra, against 0.20 for predicting no change, though it met the bar in devices and, over all the spectra, for a change of channel", "least_change_taken_as_resolved": "0.45 eV"}, "hole barrier": {"bar": "missed, with an error of 0.23 eV in a change of contact in spectra, against 0.20 for predicting no change, though it met the bar in devices and, over all the spectra, for a change of channel", "least_change_taken_as_resolved": "0.45 eV"}}, "failed": {"a barrier's change between two contacts, against spectra": "an error in a change of 0.23 eV, against a bar of 0.40 and 0.20 for predicting no change, though it beat that against devices"}}, "limits": "This is an ideal, clean and static contact to an undoped sheet, unlike a metal that is evaporated straight onto one. The free sheet's edges are moved rigidly, which leaves out the contact's screening of the gap and the mixing of their states. Barriers read from transistors can be far lower. Only pure Fe, Co and Ni have spin, and no charge density wave is looked for, though a contact's free top layer can relax into one. The sheet can shift one thin slab's work function by up to about 0.3 eV.", "notes": ["its edges are moved with the potential at its middle, so once carriers enter a band that lies on one side, the barriers can be off by about 0.3 eV"], "definitions": "The electron barrier is the sheet's conduction edge less the Fermi level, and the hole barrier the Fermi level less its valence edge. The spacing is between the two facing planes of atoms. The work of separation parts the two without letting either relax.", "free_sheet": {"structure": "α", "lattice_A": [4.028, 4.028], "ionisation_energy_eV": 5.498, "electron_affinity_eV": 3.96}, "values": {"electron_barrier_eV": 0.661, "hole_barrier_eV": 0.877, "work_function_of_slab_underside_eV": 5.086, "vacuum_level_change_on_adding_sheet_eV": 0.907, "rigid_work_of_separation_J_per_m2": 0.313, "spacing_between_outer_planes_A": 3.113}, "cells": [{"contact_thickness": "9 planes", "contact_strains": [0.0313, 0.0313], "area_A2": 168.6, "weight": 0.5, "values": {"electron_barrier_eV": 0.525, "hole_barrier_eV": 1.013, "work_function_of_slab_underside_eV": 5.011, "vacuum_level_change_on_adding_sheet_eV": 0.846, "rigid_work_of_separation_J_per_m2": 0.328, "spacing_between_outer_planes_A": 3.029}, "largest_force_eV_per_A": 0.033, "structure_from_learned_potential": {"cell_A": [[0.0, 13.953, 0.0], [-12.083, -6.976, 0.0], [0.0, 0.0, 31.333]], "symbols": ["Se", "In", "Se", "In", "Se", "Se", "In", "Se", "In", "Se", "Se", "In", "Se", "In", "Se", "Se", "In", "Se", "In", "Se", "Se", "In", "Se", "In", "Se", "Se", "In", "Se", "In", "Se", "Se", "In", "Se", "In", "Se", "Se", "In", "Se", "In", "Se", "Se", "In", "Se", "In", "Se", "Se", "In", "Se", "In", "Se", "Se", "In", "Se", "In", "Se", "Se", "In", "Se", "In", "Se", "Si", "Si", "Si", "Si", "Si", "Si", "Si", "Si", "Si", "Si", "Si", "Si", "Si", "Co", "Co", "Co", "Co", "Co", "Co", "Co", "Co", "Co", "Co", "Co", "Co", "Co", "Si", "Si", "Si", "Si", "Si", "Si", "Si", "Si", "Si", "Si", "Si", "Si", "Si", "Si", "Si", "Si", "Si", "Si", "Si", "Si", "Si", "Si", "Si", "Si", "Si", "Si", "Co", "Co", "Co", "Co", "Co", "Co", "Co", "Co", "Co", "Co", "Co", "Co", "Co", "Si", "Si", "Si", "Si", "Si", "Si", "Si", "Si", "Si", "Si", "Si", "Si", "Si", "Si", "Si", "Si", "Si", "Si", "Si", "Si", "Si", "Si", "Si", "Si", "Si", "Si", "Co", "Co", "Co", "Co", "Co", "Co", "Co", "Co", "Co", "Co", "Co", "Co", "Co", "Si", "Si", "Si", "Si", "Si", "Si", "Si", "Si", "Si", "Si", "Si", "Si", "Si"], "positions_A": [[-14.709, 2.419, 17.595], [-14.712, 4.745, 18.828], [-14.702, 4.753, 21.337], [-12.69, 3.585, 23.028], [-14.703, 2.421, 24.332], [-10.681, 2.424, 17.603], [-10.688, 4.747, 18.832], [-10.674, 4.753, 21.34], [-8.663, 3.583, 23.03], [-10.677, 2.42, 24.332], [-12.691, 5.908, 17.59], [-12.694, 8.233, 18.827], [-12.688, 8.238, 21.335], [-10.676, 7.071, 23.028], [-12.69, 5.91, 24.333], [-14.702, 9.394, 17.585], [-14.698, 11.717, 18.829], [-14.703, 11.727, 21.337], [-12.69, 10.559, 23.025], [-14.704, 9.396, 24.33], [-8.657, 5.911, 17.616], [-8.664, 8.25, 18.83], [-8.658, 8.239, 21.338], [-6.647, 7.072, 23.03], [-8.661, 5.909, 24.333], [-10.676, 9.399, 17.591], [-10.679, 11.726, 18.823], [-10.673, 11.727, 21.332], [-8.661, 10.558, 23.026], [-10.675, 9.398, 24.331], [-12.693, 12.886, 17.586], [-12.702, 15.205, 18.83], [-12.688, 15.218, 21.336], [-10.676, 14.048, 23.026], [-12.689, 12.885, 24.329], [-4.631, 5.906, 17.602], [-4.639, 8.24, 18.831], [-4.633, 8.239, 21.339], [-2.62, 7.072, 23.027], [-4.632, 5.908, 24.332], [-6.647, 9.402, 17.588], [-6.648, 11.727, 18.827], [-6.645, 11.727, 21.336], [-4.634, 10.56, 23.028], [-6.646, 9.397, 24.333], [-8.662, 12.889, 17.59], [-8.667, 15.204, 18.832], [-8.661, 15.218, 21.339], [-6.648, 14.047, 23.027], [-8.662, 12.884, 24.33], [-4.635, 12.884, 17.584], [-4.629, 15.203, 18.827], [-4.636, 15.214, 21.336], [-2.622, 14.047, 23.027], [-4.634, 12.885, 24.333], [-6.651, 16.372, 17.602], [-6.642, 18.695, 18.837], [-6.647, 18.702, 21.342], [-4.636, 17.535, 23.028], [-6.648, 16.372, 24.333], [-0.006, -0.006, 14.203], [-0.936, 3.753, 14.198], [-3.727, 1.072, 14.2], [-6.507, -1.614, 14.201], [-9.296, -4.301, 14.203], [-1.864, 7.52, 14.199], [-4.658, 4.832, 14.201], [-7.437, 2.148, 14.199], [-10.222, -0.538, 14.205], [-2.792, 11.271, 14.202], [-5.582, 8.587, 14.203], [-8.371, 5.9, 14.2], [-11.154, 3.222, 14.201], [-3.112, 3.225, 13.61], [-4.029, 6.98, 13.61], [-6.823, 4.293, 13.611], [-9.601, 1.602, 13.611], [-0.309, 5.899, 13.608], [-4.959, 10.726, 13.61], [-7.753, 8.038, 13.612], [-10.538, 5.36, 13.612], [-1.233, 9.659, 13.61], [-5.895, 0.532, 13.612], [-8.679, -2.164, 13.611], [-11.476, -4.84, 13.61], [-2.177, -0.537, 13.61], [-1.561, 1.611, 12.917], [-2.482, 5.37, 12.915], [-5.275, 2.682, 12.915], [-8.058, -0.011, 12.917], [-10.846, -2.69, 12.915], [-3.405, 9.126, 12.914], [-6.198, 6.44, 12.915], [-8.988, 3.753, 12.917], [-11.771, 1.072, 12.916], [-4.343, -1.076, 12.912], [-7.126, -3.765, 12.913], [-9.921, 7.51, 12.916], [-0.624, 11.809, 12.915], [-10.534, 5.366, 11.335], [-11.464, -4.83, 11.335], [-2.169, -0.537, 11.335], [-4.957, 10.733, 11.335], [-7.746, 8.05, 11.335], [-0.31, 5.903, 11.335], [-3.098, 3.22, 11.335], [-5.887, 0.537, 11.335], [-8.675, -2.147, 11.335], [-1.239, 9.66, 11.335], [-4.028, 6.976, 11.335], [-6.816, 4.293, 11.335], [-9.605, 1.61, 11.335], [-1.549, 1.61, 10.61], [-2.479, 5.366, 10.61], [-5.267, 2.683, 10.61], [-8.056, 0.0, 10.61], [-10.844, -2.683, 10.61], [-3.408, 9.123, 10.61], [-6.197, 6.44, 10.61], [-8.985, 3.756, 10.61], [-11.774, 1.073, 10.61], [-4.338, -1.073, 10.61], [-7.126, -3.756, 10.61], [-9.915, 7.513, 10.61], [-0.62, 11.806, 10.61], [0.0, 0.0, 9.878], [-0.93, 3.756, 9.878], [-3.718, 1.073, 9.878], [-6.506, -1.61, 9.878], [-9.295, -4.293, 9.878], [-1.859, 7.513, 9.878], [-4.648, 4.83, 9.878], [-7.436, 2.147, 9.878], [-10.224, -0.537, 9.878], [-2.788, 11.27, 9.878], [-5.577, 8.586, 9.878], [-8.366, 5.903, 9.878], [-11.154, 3.22, 9.878], [-8.985, 3.756, 8.293], [-9.915, 7.513, 8.293], [-0.62, 11.806, 8.293], [-3.408, 9.123, 8.293], [-6.197, 6.44, 8.293], [-10.844, -2.683, 8.293], [-1.549, 1.61, 8.293], [-4.338, -1.073, 8.293], [-7.126, -3.756, 8.293], [-11.774, 1.073, 8.293], [-2.479, 5.366, 8.293], [-5.267, 2.683, 8.293], [-8.056, 0.0, 8.293], [0.0, 0.0, 7.587], [-0.93, 3.756, 7.587], [-3.718, 1.073, 7.587], [-6.506, -1.61, 7.587], [-9.295, -4.293, 7.587], [-1.859, 7.513, 7.587], [-4.648, 4.83, 7.587], [-7.436, 2.147, 7.587], [-10.224, -0.537, 7.587], [-2.788, 11.27, 7.587], [-5.577, 8.586, 7.587], [-8.366, 5.903, 7.587], [-11.154, 3.22, 7.587], [-10.534, 5.366, 7.0], [-11.464, -4.83, 7.0], [-2.169, -0.537, 7.0], [-4.957, 10.733, 7.0], [-7.746, 8.05, 7.0], [-0.31, 5.903, 7.0], [-3.098, 3.22, 7.0], [-5.887, 0.537, 7.0], [-8.675, -2.147, 7.0], [-1.239, 9.66, 7.0], [-4.028, 6.976, 7.0], [-6.816, 4.293, 7.0], [-9.605, 1.61, 7.0]]}, "structure_after_dft": {"cell_A": [[0.0, 13.953, 0.0], [-12.083, -6.976, 0.0], [0.0, 0.0, 31.333]], "symbols": ["Se", "In", "Se", "In", "Se", "Se", "In", "Se", "In", "Se", "Se", "In", "Se", "In", "Se", "Se", "In", "Se", "In", "Se", "Se", "In", "Se", "In", "Se", "Se", "In", "Se", "In", "Se", "Se", "In", "Se", "In", "Se", "Se", "In", "Se", "In", "Se", "Se", "In", "Se", "In", "Se", "Se", "In", "Se", "In", "Se", "Se", "In", "Se", "In", "Se", "Se", "In", "Se", "In", "Se", "Si", "Si", "Si", "Si", "Si", "Si", "Si", "Si", "Si", "Si", "Si", "Si", "Si", "Co", "Co", "Co", "Co", "Co", "Co", "Co", "Co", "Co", "Co", "Co", "Co", "Co", "Si", "Si", "Si", "Si", "Si", "Si", "Si", "Si", "Si", "Si", "Si", "Si", "Si", "Si", "Si", "Si", "Si", "Si", "Si", "Si", "Si", "Si", "Si", "Si", "Si", "Si", "Co", "Co", "Co", "Co", "Co", "Co", "Co", "Co", "Co", "Co", "Co", "Co", "Co", "Si", "Si", "Si", "Si", "Si", "Si", "Si", "Si", "Si", "Si", "Si", "Si", "Si", "Si", "Si", "Si", "Si", "Si", "Si", "Si", "Si", "Si", "Si", "Si", "Si", "Si", "Co", "Co", "Co", "Co", "Co", "Co", "Co", "Co", "Co", "Co", "Co", "Co", "Co", "Si", "Si", "Si", "Si", "Si", "Si", "Si", "Si", "Si", "Si", "Si", "Si", "Si"], "positions_A": [[-14.685, 2.456, 17.304], [-14.679, 4.773, 18.57], [-14.667, 4.769, 21.082], [-12.656, 3.604, 22.746], [-14.665, 2.44, 24.07], [-10.649, 2.455, 17.298], [-10.649, 4.78, 18.54], [-10.633, 4.772, 21.05], [-8.623, 3.606, 22.733], [-10.637, 2.446, 24.051], [-12.659, 5.938, 17.305], [-12.643, 8.263, 18.559], [-12.649, 8.258, 21.07], [-10.641, 7.095, 22.736], [-12.645, 5.928, 24.06], [-14.654, 9.424, 17.316], [-14.657, 11.754, 18.562], [-14.666, 11.748, 21.072], [-12.65, 10.584, 22.752], [-14.662, 9.42, 24.066], [-8.615, 5.946, 17.29], [-8.612, 8.292, 18.544], [-8.623, 8.255, 21.054], [-6.61, 7.096, 22.74], [-8.626, 5.931, 24.046], [-10.63, 9.443, 17.303], [-10.625, 11.773, 18.552], [-10.635, 11.75, 21.063], [-8.624, 10.586, 22.745], [-10.634, 9.419, 24.056], [-12.653, 12.921, 17.307], [-12.676, 15.249, 18.553], [-12.654, 15.239, 21.064], [-10.637, 14.071, 22.741], [-12.649, 12.911, 24.061], [-4.59, 5.939, 17.308], [-4.604, 8.281, 18.564], [-4.6, 8.259, 21.075], [-2.584, 7.095, 22.754], [-4.601, 5.93, 24.06], [-6.604, 9.45, 17.302], [-6.592, 11.774, 18.568], [-6.606, 11.751, 21.08], [-4.598, 10.583, 22.767], [-6.618, 9.417, 24.064], [-8.61, 12.93, 17.304], [-8.62, 15.243, 18.552], [-8.622, 15.241, 21.062], [-6.607, 14.07, 22.758], [-8.627, 12.911, 24.062], [-4.584, 12.915, 17.3], [-4.574, 15.221, 18.564], [-4.595, 15.235, 21.076], [-2.583, 14.068, 22.76], [-4.595, 12.909, 24.078], [-6.598, 16.394, 17.302], [-6.597, 18.723, 18.544], [-6.609, 18.723, 21.053], [-4.59, 17.558, 22.75], [-6.612, 16.402, 24.057], [-0.003, -0.013, 14.267], [-0.932, 3.749, 14.257], [-3.726, 1.064, 14.284], [-6.491, -1.616, 14.295], [-9.278, -4.305, 14.266], [-1.858, 7.535, 14.265], [-4.658, 4.837, 14.266], [-7.424, 2.148, 14.272], [-10.2, -0.534, 14.261], [-2.787, 11.278, 14.297], [-5.57, 8.596, 14.279], [-8.363, 5.901, 14.28], [-11.144, 3.229, 14.272], [-3.111, 3.239, 13.699], [-4.015, 6.999, 13.698], [-6.813, 4.304, 13.705], [-9.58, 1.601, 13.701], [-0.295, 5.905, 13.696], [-4.946, 10.733, 13.704], [-7.746, 8.041, 13.705], [-10.532, 5.363, 13.705], [-1.213, 9.67, 13.702], [-5.888, 0.534, 13.705], [-8.667, -2.172, 13.697], [-11.479, -4.842, 13.697], [-2.178, -0.529, 13.702], [-1.572, 1.609, 13.086], [-2.475, 5.381, 13.099], [-5.271, 2.676, 13.082], [-8.038, -0.024, 13.082], [-10.836, -2.696, 13.099], [-3.391, 9.149, 13.078], [-6.184, 6.452, 13.087], [-8.979, 3.754, 13.088], [-11.757, 1.08, 13.093], [-4.34, -1.078, 13.072], [-7.104, -3.762, 13.077], [-9.916, 7.51, 13.089], [-0.63, 11.817, 13.078], [-10.534, 5.366, 11.434], [-11.464, -4.83, 11.434], [-2.169, -0.537, 11.434], [-4.957, 10.733, 11.434], [-7.746, 8.05, 11.434], [-0.31, 5.903, 11.434], [-3.098, 3.22, 11.434], [-5.887, 0.537, 11.434], [-8.675, -2.147, 11.434], [-1.239, 9.66, 11.434], [-4.028, 6.976, 11.434], [-6.816, 4.293, 11.434], [-9.605, 1.61, 11.434], [-1.549, 1.61, 10.775], [-2.479, 5.366, 10.775], [-5.267, 2.683, 10.775], [-8.056, 0.0, 10.775], [-10.844, -2.683, 10.775], [-3.408, 9.123, 10.775], [-6.197, 6.44, 10.775], [-8.985, 3.756, 10.775], [-11.774, 1.073, 10.775], [-4.338, -1.073, 10.775], [-7.126, -3.756, 10.775], [-9.915, 7.513, 10.775], [-0.62, 11.806, 10.775], [0.0, 0.0, 10.1], [-0.93, 3.756, 10.1], [-3.718, 1.073, 10.1], [-6.506, -1.61, 10.1], [-9.295, -4.293, 10.1], [-1.859, 7.513, 10.1], [-4.648, 4.83, 10.1], [-7.436, 2.147, 10.1], [-10.224, -0.537, 10.1], [-2.788, 11.27, 10.1], [-5.577, 8.586, 10.1], [-8.366, 5.903, 10.1], [-11.154, 3.22, 10.1], [-8.985, 3.756, 8.464], [-9.915, 7.513, 8.464], [-0.62, 11.806, 8.464], [-3.408, 9.123, 8.464], [-6.197, 6.44, 8.464], [-10.844, -2.683, 8.464], [-1.549, 1.61, 8.464], [-4.338, -1.073, 8.464], [-7.126, -3.756, 8.464], [-11.774, 1.073, 8.464], [-2.479, 5.366, 8.464], [-5.267, 2.683, 8.464], [-8.056, 0.0, 8.464], [0.0, 0.0, 7.834], [-0.93, 3.756, 7.834], [-3.718, 1.073, 7.834], [-6.506, -1.61, 7.834], [-9.295, -4.293, 7.834], [-1.859, 7.513, 7.834], [-4.648, 4.83, 7.834], [-7.436, 2.147, 7.834], [-10.224, -0.537, 7.834], [-2.788, 11.27, 7.834], [-5.577, 8.586, 7.834], [-8.366, 5.903, 7.834], [-11.154, 3.22, 7.834], [-10.534, 5.366, 7.254], [-11.464, -4.83, 7.254], [-2.169, -0.537, 7.254], [-4.957, 10.733, 7.254], [-7.746, 8.05, 7.254], [-0.31, 5.903, 7.254], [-3.098, 3.22, 7.254], [-5.887, 0.537, 7.254], [-8.675, -2.147, 7.254], [-1.239, 9.66, 7.254], [-4.028, 6.976, 7.254], [-6.816, 4.293, 7.254], [-9.605, 1.61, 7.254]]}}, {"contact_thickness": "12 planes", "contact_strains": [0.0313, 0.0313], "area_A2": 168.6, "weight": 0.5, "values": {"electron_barrier_eV": 0.797, "hole_barrier_eV": 0.741, "work_function_of_slab_underside_eV": 5.162, "vacuum_level_change_on_adding_sheet_eV": 0.968, "rigid_work_of_separation_J_per_m2": 0.297, "spacing_between_outer_planes_A": 3.197}, "largest_force_eV_per_A": 0.027, "structure_from_learned_potential": {"cell_A": [[0.0, 13.953, 0.0], [-12.083, -6.976, 0.0], [0.0, 0.0, 34.343]], "symbols": ["Se", "In", "Se", "In", "Se", "Se", "In", "Se", "In", "Se", "Se", "In", "Se", "In", "Se", "Se", "In", "Se", "In", "Se", "Se", "In", "Se", "In", "Se", "Se", "In", "Se", "In", "Se", "Se", "In", "Se", "In", "Se", "Se", "In", "Se", "In", "Se", "Se", "In", "Se", "In", "Se", "Se", "In", "Se", "In", "Se", "Se", "In", "Se", "In", "Se", "Se", "In", "Se", "In", "Se", "Si", "Si", "Si", "Si", "Si", "Si", "Si", "Si", "Si", "Si", "Si", "Si", "Si", "Co", "Co", "Co", "Co", "Co", "Co", "Co", "Co", "Co", "Co", "Co", "Co", "Co", "Si", "Si", "Si", "Si", "Si", "Si", "Si", "Si", "Si", "Si", "Si", "Si", "Si", "Si", "Si", "Si", "Si", "Si", "Si", "Si", "Si", "Si", "Si", "Si", "Si", "Si", "Co", "Co", "Co", "Co", "Co", "Co", "Co", "Co", "Co", "Co", "Co", "Co", "Co", "Si", "Si", "Si", "Si", "Si", "Si", "Si", "Si", "Si", "Si", "Si", "Si", "Si", "Si", "Si", "Si", "Si", "Si", "Si", "Si", "Si", "Si", "Si", "Si", "Si", "Si", "Co", "Co", "Co", "Co", "Co", "Co", "Co", "Co", "Co", "Co", "Co", "Co", "Co", "Si", "Si", "Si", "Si", "Si", "Si", "Si", "Si", "Si", "Si", "Si", "Si", "Si", "Si", "Si", "Si", "Si", "Si", "Si", "Si", "Si", "Si", "Si", "Si", "Si", "Si", "Co", "Co", "Co", "Co", "Co", "Co", "Co", "Co", "Co", "Co", "Co", "Co", "Co", "Si", "Si", "Si", "Si", "Si", "Si", "Si", "Si", "Si", "Si", "Si", "Si", "Si"], "positions_A": [[-17.927, 1.543, 20.626], [-17.933, 3.882, 21.837], [-17.925, 3.871, 24.346], [-15.915, 2.704, 26.04], [-17.929, 1.541, 27.343], [-13.9, 1.538, 20.611], [-13.907, 3.871, 21.84], [-13.9, 3.87, 24.349], [-11.888, 2.704, 26.036], [-13.9, 1.539, 27.342], [-15.915, 5.034, 20.597], [-15.918, 7.36, 21.834], [-15.913, 7.358, 24.345], [-13.901, 6.191, 26.037], [-15.914, 5.029, 27.343], [-17.932, 8.52, 20.595], [-17.936, 10.835, 21.839], [-17.929, 10.849, 24.347], [-15.916, 9.678, 26.037], [-17.93, 8.515, 27.34], [-11.894, 5.028, 20.603], [-11.896, 7.354, 21.835], [-11.887, 7.361, 24.346], [-9.875, 6.193, 26.038], [-11.887, 5.028, 27.342], [-13.904, 8.517, 20.593], [-13.899, 10.835, 21.835], [-13.903, 10.846, 24.345], [-11.89, 9.678, 26.036], [-13.902, 8.516, 27.343], [-15.92, 12.004, 20.61], [-15.911, 14.326, 21.846], [-15.915, 14.334, 24.352], [-13.904, 13.166, 26.037], [-15.916, 12.003, 27.343], [-7.866, 5.031, 20.61], [-7.874, 7.354, 21.841], [-7.859, 7.361, 24.35], [-5.847, 6.19, 26.04], [-7.861, 5.028, 27.342], [-9.876, 8.515, 20.596], [-9.879, 10.839, 21.835], [-9.872, 10.846, 24.345], [-7.861, 9.679, 26.039], [-9.875, 8.518, 27.343], [-11.888, 12.001, 20.596], [-11.881, 14.324, 21.837], [-11.888, 14.334, 24.345], [-9.875, 13.166, 26.035], [-11.888, 12.004, 27.34], [-7.862, 12.007, 20.6], [-7.864, 14.334, 21.835], [-7.858, 14.336, 24.344], [-5.844, 13.166, 26.036], [-7.86, 12.006, 27.34], [-9.876, 15.493, 20.594], [-9.886, 17.812, 21.836], [-9.873, 17.825, 24.345], [-7.86, 16.656, 26.035], [-9.873, 15.492, 27.339], [-0.002, 0.002, 17.195], [-0.938, 3.755, 17.194], [-3.717, 1.07, 17.193], [-6.506, -1.618, 17.199], [-9.3, -4.3, 17.193], [-1.87, 7.515, 17.192], [-4.646, 4.832, 17.194], [-7.434, 2.148, 17.191], [-10.231, -0.54, 17.19], [-2.794, 11.27, 17.196], [-5.582, 8.583, 17.193], [-8.365, 5.906, 17.194], [-11.16, 3.227, 17.193], [-3.105, 3.215, 16.605], [-4.034, 6.975, 16.604], [-6.811, 4.286, 16.604], [-9.606, 1.608, 16.601], [-0.322, 5.908, 16.603], [-4.964, 10.722, 16.606], [-7.749, 8.044, 16.604], [-10.528, 5.367, 16.603], [-1.242, 9.662, 16.603], [-5.89, 0.52, 16.604], [-8.687, -2.156, 16.603], [-11.471, -4.83, 16.603], [-2.17, -0.544, 16.604], [-1.553, 1.607, 15.908], [-2.486, 5.364, 15.91], [-5.268, 2.673, 15.914], [-8.058, -0.007, 15.912], [-10.856, -2.682, 15.912], [-3.41, 9.123, 15.911], [-6.199, 6.436, 15.913], [-8.983, 3.757, 15.912], [-11.778, 1.077, 15.912], [-4.338, -1.082, 15.91], [-7.132, -3.759, 15.912], [-9.919, 7.516, 15.91], [-0.617, 11.809, 15.909], [-10.534, 5.366, 14.331], [-11.464, -4.83, 14.331], [-2.169, -0.537, 14.331], [-4.957, 10.733, 14.331], [-7.746, 8.05, 14.331], [-0.31, 5.903, 14.331], [-3.098, 3.22, 14.331], [-5.887, 0.537, 14.331], [-8.675, -2.147, 14.331], [-1.239, 9.66, 14.331], [-4.028, 6.976, 14.331], [-6.816, 4.293, 14.331], [-9.605, 1.61, 14.331], [-1.549, 1.61, 13.61], [-2.479, 5.366, 13.61], [-5.267, 2.683, 13.61], [-8.056, 0.0, 13.61], [-10.844, -2.683, 13.61], [-3.408, 9.123, 13.61], [-6.197, 6.44, 13.61], [-8.985, 3.756, 13.61], [-11.774, 1.073, 13.61], [-4.338, -1.073, 13.61], [-7.126, -3.756, 13.61], [-9.915, 7.513, 13.61], [-0.62, 11.806, 13.61], [0.0, 0.0, 12.901], [-0.93, 3.756, 12.901], [-3.718, 1.073, 12.901], [-6.506, -1.61, 12.901], [-9.295, -4.293, 12.901], [-1.859, 7.513, 12.901], [-4.648, 4.83, 12.901], [-7.436, 2.147, 12.901], [-10.224, -0.537, 12.901], [-2.788, 11.27, 12.901], [-5.577, 8.586, 12.901], [-8.366, 5.903, 12.901], [-11.154, 3.22, 12.901], [-8.985, 3.756, 11.31], [-9.915, 7.513, 11.31], [-0.62, 11.806, 11.31], [-3.408, 9.123, 11.31], [-6.197, 6.44, 11.31], [-10.844, -2.683, 11.31], [-1.549, 1.61, 11.31], [-4.338, -1.073, 11.31], [-7.126, -3.756, 11.31], [-11.774, 1.073, 11.31], [-2.479, 5.366, 11.31], [-5.267, 2.683, 11.31], [-8.056, 0.0, 11.31], [0.0, 0.0, 10.601], [-0.93, 3.756, 10.601], [-3.718, 1.073, 10.601], [-6.506, -1.61, 10.601], [-9.295, -4.293, 10.601], [-1.859, 7.513, 10.601], [-4.648, 4.83, 10.601], [-7.436, 2.147, 10.601], [-10.224, -0.537, 10.601], [-2.788, 11.27, 10.601], [-5.577, 8.586, 10.601], [-8.366, 5.903, 10.601], [-11.154, 3.22, 10.601], [-10.534, 5.366, 9.874], [-11.464, -4.83, 9.874], [-2.169, -0.537, 9.874], [-4.957, 10.733, 9.874], [-7.746, 8.05, 9.874], [-0.31, 5.903, 9.874], [-3.098, 3.22, 9.874], [-5.887, 0.537, 9.874], [-8.675, -2.147, 9.874], [-1.239, 9.66, 9.874], [-4.028, 6.976, 9.874], [-6.816, 4.293, 9.874], [-9.605, 1.61, 9.874], [-7.436, 2.147, 8.288], [-8.366, 5.903, 8.288], [-11.154, 3.22, 8.288], [-1.859, 7.513, 8.288], [-4.648, 4.83, 8.288], [-9.295, -4.293, 8.288], [-12.084, -6.976, 8.288], [-2.788, 11.27, 8.288], [-5.577, 8.586, 8.288], [-10.224, -0.537, 8.288], [-0.93, 3.756, 8.288], [-3.718, 1.073, 8.288], [-6.506, -1.61, 8.288], [-10.534, 5.366, 7.586], [-11.464, -4.83, 7.586], [-2.169, -0.537, 7.586], [-4.957, 10.733, 7.586], [-7.746, 8.05, 7.586], [-0.31, 5.903, 7.586], [-3.098, 3.22, 7.586], [-5.887, 0.537, 7.586], [-8.675, -2.147, 7.586], [-1.239, 9.66, 7.586], [-4.028, 6.976, 7.586], [-6.816, 4.293, 7.586], [-9.605, 1.61, 7.586], [-8.985, 3.756, 7.0], [-9.915, 7.513, 7.0], [-0.62, 11.806, 7.0], [-3.408, 9.123, 7.0], [-6.197, 6.44, 7.0], [-10.844, -2.683, 7.0], [-1.549, 1.61, 7.0], [-4.338, -1.073, 7.0], [-7.126, -3.756, 7.0], [-11.774, 1.073, 7.0], [-2.479, 5.366, 7.0], [-5.267, 2.683, 7.0], [-8.056, 0.0, 7.0]]}, "structure_after_dft": {"cell_A": [[0.0, 13.953, 0.0], [-12.083, -6.976, 0.0], [0.0, 0.0, 34.343]], "symbols": ["Se", "In", "Se", "In", "Se", "Se", "In", "Se", "In", "Se", "Se", "In", "Se", "In", "Se", "Se", "In", "Se", "In", "Se", "Se", "In", "Se", "In", "Se", "Se", "In", "Se", "In", "Se", "Se", "In", "Se", "In", "Se", "Se", "In", "Se", "In", "Se", "Se", "In", "Se", "In", "Se", "Se", "In", "Se", "In", "Se", "Se", "In", "Se", "In", "Se", "Se", "In", "Se", "In", "Se", "Si", "Si", "Si", "Si", "Si", "Si", "Si", "Si", "Si", "Si", "Si", "Si", "Si", "Co", "Co", "Co", "Co", "Co", "Co", "Co", "Co", "Co", "Co", "Co", "Co", "Co", "Si", "Si", "Si", "Si", "Si", "Si", "Si", "Si", "Si", "Si", "Si", "Si", "Si", "Si", "Si", "Si", "Si", "Si", "Si", "Si", "Si", "Si", "Si", "Si", "Si", "Si", "Co", "Co", "Co", "Co", "Co", "Co", "Co", "Co", "Co", "Co", "Co", "Co", "Co", "Si", "Si", "Si", "Si", "Si", "Si", "Si", "Si", "Si", "Si", "Si", "Si", "Si", "Si", "Si", "Si", "Si", "Si", "Si", "Si", "Si", "Si", "Si", "Si", "Si", "Si", "Co", "Co", "Co", "Co", "Co", "Co", "Co", "Co", "Co", "Co", "Co", "Co", "Co", "Si", "Si", "Si", "Si", "Si", "Si", "Si", "Si", "Si", "Si", "Si", "Si", "Si", "Si", "Si", "Si", "Si", "Si", "Si", "Si", "Si", "Si", "Si", "Si", "Si", "Si", "Co", "Co", "Co", "Co", "Co", "Co", "Co", "Co", "Co", "Co", "Co", "Co", "Co", "Si", "Si", "Si", "Si", "Si", "Si", "Si", "Si", "Si", "Si", "Si", "Si", "Si"], "positions_A": [[-17.932, 1.548, 20.416], [-17.928, 3.886, 21.658], [-17.931, 3.867, 24.166], [-15.916, 2.708, 25.847], [-17.931, 1.544, 27.158], [-13.907, 1.542, 20.413], [-13.913, 3.881, 21.654], [-13.909, 3.867, 24.164], [-11.888, 2.708, 25.843], [-13.901, 1.545, 27.158], [-15.923, 5.046, 20.405], [-15.906, 7.372, 21.656], [-15.915, 7.36, 24.167], [-13.902, 6.196, 25.846], [-15.916, 5.033, 27.16], [-17.93, 8.528, 20.417], [-17.935, 10.846, 21.659], [-17.93, 10.849, 24.168], [-15.913, 9.681, 25.85], [-17.93, 8.52, 27.16], [-11.908, 5.031, 20.397], [-11.903, 7.353, 21.652], [-11.889, 7.356, 24.164], [-9.876, 6.194, 25.841], [-11.889, 5.031, 27.157], [-13.9, 8.521, 20.391], [-13.895, 10.828, 21.657], [-13.904, 10.846, 24.167], [-11.889, 9.682, 25.847], [-13.9, 8.519, 27.163], [-15.916, 12.004, 20.414], [-15.913, 14.329, 21.656], [-15.919, 14.334, 24.165], [-13.902, 13.172, 25.847], [-15.915, 12.008, 27.16], [-7.872, 5.032, 20.412], [-7.876, 7.356, 21.655], [-7.857, 7.358, 24.164], [-5.846, 6.193, 25.848], [-7.864, 5.031, 27.156], [-9.881, 8.511, 20.405], [-9.876, 10.834, 21.656], [-9.872, 10.842, 24.166], [-7.863, 9.682, 25.847], [-9.876, 8.517, 27.158], [-11.886, 12.002, 20.417], [-11.888, 14.328, 21.656], [-11.89, 14.333, 24.165], [-9.874, 13.172, 25.847], [-11.888, 12.008, 27.159], [-7.862, 12.011, 20.412], [-7.863, 14.34, 21.655], [-7.86, 14.334, 24.165], [-5.847, 13.171, 25.847], [-7.861, 12.008, 27.159], [-9.881, 15.496, 20.406], [-9.9, 17.824, 21.65], [-9.877, 17.822, 24.16], [-7.86, 16.658, 25.845], [-9.874, 15.498, 27.157], [-0.001, 0.007, 17.234], [-0.938, 3.748, 17.222], [-3.705, 1.071, 17.227], [-6.492, -1.619, 17.202], [-9.297, -4.303, 17.209], [-1.87, 7.516, 17.208], [-4.64, 4.835, 17.212], [-7.421, 2.154, 17.199], [-10.23, -0.543, 17.194], [-2.784, 11.275, 17.22], [-5.574, 8.585, 17.218], [-8.361, 5.915, 17.212], [-11.158, 3.238, 17.203], [-3.1, 3.219, 16.636], [-4.027, 6.983, 16.636], [-6.802, 4.291, 16.635], [-9.598, 1.614, 16.635], [-0.319, 5.915, 16.635], [-4.958, 10.726, 16.637], [-7.744, 8.05, 16.636], [-10.519, 5.376, 16.635], [-1.234, 9.672, 16.634], [-5.882, 0.523, 16.633], [-8.684, -2.151, 16.634], [-11.471, -4.824, 16.635], [-2.163, -0.538, 16.636], [-1.551, 1.606, 15.96], [-2.482, 5.362, 15.964], [-5.255, 2.672, 15.964], [-8.052, -0.005, 15.974], [-10.859, -2.685, 15.966], [-3.402, 9.13, 15.965], [-6.194, 6.441, 15.966], [-8.977, 3.766, 15.97], [-11.774, 1.084, 15.972], [-4.324, -1.077, 15.963], [-7.128, -3.759, 15.967], [-9.923, 7.521, 15.962], [-0.61, 11.823, 15.962], [-10.534, 5.366, 14.372], [-11.464, -4.83, 14.372], [-2.169, -0.537, 14.372], [-4.957, 10.733, 14.372], [-7.746, 8.05, 14.372], [-0.31, 5.903, 14.372], [-3.098, 3.22, 14.372], [-5.887, 0.537, 14.372], [-8.675, -2.147, 14.372], [-1.239, 9.66, 14.372], [-4.028, 6.976, 14.372], [-6.816, 4.293, 14.372], [-9.605, 1.61, 14.372], [-1.549, 1.61, 13.662], [-2.479, 5.366, 13.662], [-5.267, 2.683, 13.662], [-8.056, 0.0, 13.662], [-10.844, -2.683, 13.662], [-3.408, 9.123, 13.662], [-6.197, 6.44, 13.662], [-8.985, 3.756, 13.662], [-11.774, 1.073, 13.662], [-4.338, -1.073, 13.662], [-7.126, -3.756, 13.662], [-9.915, 7.513, 13.662], [-0.62, 11.806, 13.662], [0.0, 0.0, 13.001], [-0.93, 3.756, 13.001], [-3.718, 1.073, 13.001], [-6.506, -1.61, 13.001], [-9.295, -4.293, 13.001], [-1.859, 7.513, 13.001], [-4.648, 4.83, 13.001], [-7.436, 2.147, 13.001], [-10.224, -0.537, 13.001], [-2.788, 11.27, 13.001], [-5.577, 8.586, 13.001], [-8.366, 5.903, 13.001], [-11.154, 3.22, 13.001], [-8.985, 3.756, 11.357], [-9.915, 7.513, 11.357], [-0.62, 11.806, 11.357], [-3.408, 9.123, 11.357], [-6.197, 6.44, 11.357], [-10.844, -2.683, 11.357], [-1.549, 1.61, 11.357], [-4.338, -1.073, 11.357], [-7.126, -3.756, 11.357], [-11.774, 1.073, 11.357], [-2.479, 5.366, 11.357], [-5.267, 2.683, 11.357], [-8.056, 0.0, 11.357], [0.0, 0.0, 10.698], [-0.93, 3.756, 10.698], [-3.718, 1.073, 10.698], [-6.506, -1.61, 10.698], [-9.295, -4.293, 10.698], [-1.859, 7.513, 10.698], [-4.648, 4.83, 10.698], [-7.436, 2.147, 10.698], [-10.224, -0.537, 10.698], [-2.788, 11.27, 10.698], [-5.577, 8.586, 10.698], [-8.366, 5.903, 10.698], [-11.154, 3.22, 10.698], [-10.534, 5.366, 9.981], [-11.464, -4.83, 9.981], [-2.169, -0.537, 9.981], [-4.957, 10.733, 9.981], [-7.746, 8.05, 9.981], [-0.31, 5.903, 9.981], [-3.098, 3.22, 9.981], [-5.887, 0.537, 9.981], [-8.675, -2.147, 9.981], [-1.239, 9.66, 9.981], [-4.028, 6.976, 9.981], [-6.816, 4.293, 9.981], [-9.605, 1.61, 9.981], [-7.436, 2.147, 8.396], [-8.366, 5.903, 8.396], [-11.154, 3.22, 8.396], [-1.859, 7.513, 8.396], [-4.648, 4.83, 8.396], [-9.295, -4.293, 8.396], [-12.084, -6.976, 8.396], [-2.788, 11.27, 8.396], [-5.577, 8.586, 8.396], [-10.224, -0.537, 8.396], [-0.93, 3.756, 8.396], [-3.718, 1.073, 8.396], [-6.506, -1.61, 8.396], [-10.534, 5.366, 7.717], [-11.464, -4.83, 7.717], [-2.169, -0.537, 7.717], [-4.957, 10.733, 7.717], [-7.746, 8.05, 7.717], [-0.31, 5.903, 7.717], [-3.098, 3.22, 7.717], [-5.887, 0.537, 7.717], [-8.675, -2.147, 7.717], [-1.239, 9.66, 7.717], [-4.028, 6.976, 7.717], [-6.816, 4.293, 7.717], [-9.605, 1.61, 7.717], [-8.985, 3.756, 7.136], [-9.915, 7.513, 7.136], [-0.62, 11.806, 7.136], [-3.408, 9.123, 7.136], [-6.197, 6.44, 7.136], [-10.844, -2.683, 7.136], [-1.549, 1.61, 7.136], [-4.338, -1.073, 7.136], [-7.126, -3.756, 7.136], [-11.774, 1.073, 7.136], [-2.479, 5.366, 7.136], [-5.267, 2.683, 7.136], [-8.056, 0.0, 7.136]]}}], "notes_on_the_results": {"notes": ["the sheet is polar, so its ionisation energy and affinity are those of the side that faces the contact; on the free sheet's far side the vacuum level differs from that side's by +1.36 eV, in r²SCAN"]}, "run_times": ["starting structure from the learned potential PET-MAD, 2 runs (177 to 216 atoms): 41 to 87 s each on 16 vCPUs (AMD EPYC, Intel Xeon).", "r²SCAN+rVV10 relaxation in our DFT code, 2 runs (177 to 216 atoms): 1,508 to 2,486 s each on 60 vCPUs (AMD EPYC, Intel Xeon).", "r²SCAN+rVV10 single point in our DFT code, 2 runs (177 to 216 atoms): 374 to 582 s each on 60 vCPUs (AMD EPYC).", "r²SCAN+rVV10 single points on the whole and its two parts in our DFT code, 2 runs (177 to 216 atoms): 741 to 895 s each on 60 vCPUs (Intel Xeon)."]}